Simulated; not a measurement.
{"formula": "Sr2NiPd3Ga4", "space_group": "P-4m2", "property": "relaxed structure and formation energy", "method": {"name": "r²SCAN", "program": "dft", "known_error": "On alloys and other crystals with few anions or none in our tests, it missed measured formation enthalpies by 0.05 eV per atom and volumes by 1.5% on average. Its competing phases and elements may have used any of our builds. Put on one zero, their energies agreed within 0.13 meV per atom in nine of ten, but about one magnetic run in fifty ended in another state."}, "notes": ["A learned potential took the relaxation's first steps, and DFT finished it. No distortion of lower symmetry was looked for, except any that an order of spins or orbitals brings, so the crystal may be unstable against one.", "The hull is built from a list of measured and predicted phases of these elements, in the same method. Most of those were relaxed by a learned potential and then loosely by DFT, which in a few left the potential's cell as it was.", "In our tests the cohesive energies of 22 transition metals missed by 0.4 eV per atom on average, and a compound carries its elements' errors in proportion.", "The states at the Fermi level are averaged over about 0.1 eV.", "A label such as Pd1 counts that element's sites, in the structure's order.", "Our list of phases has no other structure of this formula, so none was compared."], "structure": {"cell": {"a": 4.402, "c": 10.032}, "sites": [["Sr", "2g", 0, 0.5, 0.2418], ["Ni", "1a", 0, 0, 0], ["Pd", "1b", 0.5, 0.5, 0], ["Pd", "2g", 0, 0.5, 0.6315], ["Ga", "1c", 0.5, 0.5, 0.5], ["Ga", "1d", 0, 0, 0.5], ["Ga", "2g", 0, 0.5, 0.8876]], "relaxed_in": "r²SCAN", "before_relaxation": {"source": "a calculated one from the Alexandria database", "space_group": "P-4m2", "cell": {"a": 4.412, "c": 10.308}, "sites": [["Sr", "2g", 0, 0.5, 0.2417], ["Ni", "1a", 0, 0, 0], ["Pd", "1b", 0.5, 0.5, 0], ["Pd", "2g", 0, 0.5, 0.6331], ["Ga", "1c", 0.5, 0.5, 0.5], ["Ga", "1d", 0, 0, 0.5], ["Ga", "2g", 0, 0.5, 0.885]]}}, "values": {"formation_energy_eV_per_atom": -0.65, "energy_above_hull_meV_per_atom": 46, "cohesive_energy_eV_per_atom": 3.84, "band_gap_eV": 0.0, "states_at_fermi_level_per_eV_per_atom": 0.5, "unenhanced_sommerfeld_coefficient_mJ_per_K2_per_mol_of_atoms": 1.18, "density_g_per_cm3": 7.11, "volume_Å3_per_atom": 19.44, "magnetic_order": "none", "dimensions_of_bonding": 3, "is_polar": false, "nearest_neighbours_Å": {"Ni–Ga": 2.47, "Pd–Ga": 2.47, "Sr–Ni": 3.28}, "neighbours": {"Sr": "2 Ni at 3.28 Å, 6 Pd (2 at 3.28 and 4 at 3.36 Å) and 9 Ga (4 at 3.37, 4 at 3.40 and 1 at 3.55 Å)", "Ni": "4 Ga at 2.47 Å, 4 Pd at 3.11 Å and 4 Sr at 3.28 Å", "Pd1": "4 Ga at 2.47 Å, 4 Ni at 3.11 Å and 4 Sr at 3.28 Å", "Pd2": "5 Ga at 2.57 Å and 4 Sr at 3.36 Å", "Ga1 and Ga2": "4 Pd at 2.57 Å, 4 Ga at 3.11 Å and 4 Sr at 3.40 Å", "Ga3": "2 Ni at 2.47 Å, 3 Pd (2 at 2.47 and 1 at 2.57 Å) and 5 Sr (4 at 3.37 and 1 at 3.55 Å)"}, "lowest_mixture_of_other_formulas": [{"formula": "SrPd3Ga2", "space_group": "P6/mmm", "share_of_atoms": 0.5, "formation_energy_eV_per_atom": -0.812, "structure_is_from": "OQMD"}, {"formula": "SrNi2Ga3", "space_group": "Cmcm", "share_of_atoms": 0.3, "formation_energy_eV_per_atom": -0.506, "structure_is_by_analogy": true}, {"formula": "SrPdGa", "space_group": "P2_1/c", "share_of_atoms": 0.15, "formation_energy_eV_per_atom": -0.72, "structure_is_by_analogy": true}, {"formula": "SrGa2", "space_group": "P6/mmm", "share_of_atoms": 0.05, "formation_energy_eV_per_atom": -0.602, "structure_is_from": "the Materials Project"}], "energy_above_that_mixture_meV_per_atom": 46}, "notes_on_the_results": {"notes": ["The formation energy is relative to fcc Sr (ferromagnetic in r²SCAN, unlike the real metal; the moments lower that metal by about 8 meV per Sr atom), ferromagnetic fcc Ni, fcc Pd (ferromagnetic in r²SCAN, unlike the real metal; the moments lower that metal by about 10 meV per Pd atom) and α-Ga.", "No lower state came from starting with parallel or opposed spins."]}, "run_times": {"relaxation_and_ground_state": ["The learned potential PET-OMat, first guess at the structure, which DFT may not use (10 atoms): 8 s on 4 vCPUs (AMD EPYC).", "r²SCAN single point, 9 runs (10 atoms): from 14 s (200 k-points, light settings) to 33 s (192 k-points, spin-polarised, light settings) on 4 vCPUs (AMD EPYC), summing to 3.6 min.", "r²SCAN single point, 3 runs (20 atoms, spin-polarised, light settings): from 22 s (98 k-points) to 31 s (128 k-points) on 16 vCPUs (AMD EPYC), summing to 76 s.", "r²SCAN relaxation, 2 runs (10 atoms, 5 steps): 13 s (196 k-points) and 19 s (432 k-points) on 16 vCPUs (AMD EPYC).", "r²SCAN single point with band energies (10 atoms, 256 k-points, bands at 126 k-points): 16 s on 16 vCPUs (AMD EPYC).", "Together these used 48 vCPU-minutes."]}}